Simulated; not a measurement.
{"formula": "RbK2CrF6", "space_group": "P2_1/c", "property": "effective masses", "method": {"name": "r²SCAN+U without spin–orbit coupling or phonons, as the bare bands' conductivity masses, averaged over each edge's carriers at 300 K", "program": "The DFT code and BoltzTraP2 26.3.1"}, "notes": ["A carrier's mass is the harmonic mean over directions.", "The distance to the next band is the least at one k-point, among the states within 0.1 eV of the edge.", "A density-of-states mass is that of one band with both spins which would hold as many carriers.", "The moments are held in their order, which a real crystal may have lost at 300 K. Another order, even of nearly the same energy, can halve or double a heavy mass.", "Values are capped at 50 mₑ. A heavier mass is only rough, and the interpolation's noise can make it far too light.", "These masses can depend strongly on the U, and with the same U two codes differed by a quarter in one of our tests. Real carriers in such a crystal may hop as small polarons, which are left out.", "Coordinates of k are in the reciprocal axes of the conventional cell.", "The remaining notes are on the crystal's structure and ground state.", "In our tests on five chlorides and bromides, the gap in r²SCAN with a U was up to 1.5 eV too narrow. We have tested no fluoride, whose gap may be several eV too narrow.", "r²SCAN+U can choose the wrong magnetic order, or give one to a crystal that really has none."], "caution": "Some of these results are doubtful; see the notes after them.", "values": {"electron_mass_mₑ": 17, "electron_masses_by_direction_mₑ": {"along b": 11, "along a": 15, "normal to the ab plane": "over 50"}, "electron_density_of_states_mass_mₑ": 12, "effective_density_of_conduction_states_at_300_K_per_cm3": 1.1e+21, "conduction_bottom_at": "zone-boundary point k = (0.5, 0.5, −0.5)", "distance_to_the_next_conduction_band_of_its_spin_eV": 0.0, "distance_to_the_conduction_bottom_of_the_other_spin_eV": 0.84, "hole_mass_mₑ": "over 50", "hole_masses_by_direction_mₑ": {"at 24° from the normal to the bc plane": "over 50", "along b": "over 50", "at 4° from [10−1]": "over 50"}, "hole_density_of_states_mass_mₑ": 30, "effective_density_of_valence_states_at_300_K_per_cm3": 4.1e+21, "valence_top_at": "zone-boundary point k = (0.5, 0, 0)", "distance_to_the_next_valence_band_of_its_spin_eV": 0.0, "distance_to_the_valence_top_of_the_other_spin_eV": 2.23}, "structure": {"cell": {"a": 6.102, "b": 6.455, "c": 10.556, "beta": 124.59}, "sites": [["Rb", "2a", 0, 0, 0], ["K", "4e", 0.2257, 0.0537, 0.7436], ["Cr", "2d", 0.5, 0, 0.5], ["F", "4e", 0.2022, 0.1616, 0.4585], ["F", "4e", 0.2748, 0.7425, 0.9226], ["F", "4e", 0.4091, 0.0633, 0.2978]], "relaxed_in": "r²SCAN+U (U = 1 eV on Cr)", "starting_structure": "a calculated one from the Alexandria database"}, "ground_state": {"method": "r²SCAN+U", "program": "dft", "energy_above_hull_meV_per_atom": 26, "magnetic_order": "ferromagnetic", "kind_of_order_is_decided_in_this_method": false}, "notes_on_the_results": {"notes": ["Electrons, whose edge lies at the zone-boundary point k = (0.5, 0.5, −0.5): 11.3 mₑ along b, 14.9 along a and 56 normal to the ab plane, with a harmonic mean of 17.3. Their density-of-states mass, that of one band with both spins which would hold as many carriers as all their valleys do, is 12.1 mₑ. Two bands of one spin meet at the edge, to within 5 meV. The other spin's edge lies about 0.84 eV higher.", "Holes, whose edge lies at the zone-boundary point k = (0.5, 0, 0): 99 mₑ at 24° from the normal to the bc plane, 160 along b and 170 at 4° from [10−1], with a harmonic mean of 140. Their density-of-states mass, that of one band with both spins which would hold as many carriers as all their valleys do, is 29.9 mₑ. At the edge's own wavevector, the next band of its spin lies 0.02 eV lower. Among the states within 0.1 eV of the edge, that vertical distance falls to zero. The other spin's edge lies about 2.23 eV lower.", "A check of the slopes at some points suggests that the interpolation makes the holes about 8% too heavy.", "The remaining notes are on the crystal's structure and ground state.", "The magnetic order is undecided, since the lowest states are too close to rank with confidence."], "on_the_method": {"known_error": "We have no test on magnets or on bands as narrow as its electrons' and holes', whose masses depend strongly on the functional and the U, and whose real carriers often hop as small polarons."}}, "run_times": {"this_property": ["r²SCAN+U single point with band energies, 4 runs (20 atoms, 120 k-points, spin-polarised): from 31 s (bands at 140 k-points) to 1.9 min (bands at 320 k-points) on 16 vCPUs (Intel Xeon), summing to 4.9 min.", "BoltzTraP2, band interpolation and Boltzmann transport (20 atoms, 10 bands, 157 irreducible k-points): 4 s on 4 vCPUs (AMD EPYC).", "Together these used 79 vCPU-minutes."]}}